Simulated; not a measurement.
{"formula": "AlCrO4", "space_group": "Cmmm", "property": "electric field gradients and quadrupole couplings", "method": {"name": "r²SCAN+U (U = 1 eV on Cr)", "program": "dft", "known_error": "In our tests on 74 crystals, none a known magnet or with a U, 83 quadrupole couplings lay typically 10% from the measured ones, but small ones can be far off, and in four salts with nearly degenerate d orbitals Fe's Mössbauer splittings were mostly 1.6 to 3 times too large."}, "notes": ["The gradients are for atoms at rest. Vzz is the tensor's principal value of largest size. A coupling is the size of eQVzz/h, for the isotope's tabulated quadrupole moment Q (Stone, IAEA, INDC(NDS)-0833, 2021). A site's number counts its element's sites in the structure's order.", "The gradients are those of the magnetic state, whose order, uneven filling of the orbitals or slight distortion can give a site a gradient or an asymmetry that the structure's symmetry forbids. Where it makes a site's atoms differ, the largest is given. An NQR line leaves out the hyperfine field of that order, which would split it.", "The remaining notes are on the crystal's structure and ground state.", "r²SCAN+U can choose the wrong magnetic order, or give one to a crystal that really has none."], "caution": "Some of these results are doubtful; see the notes after them.", "values": {"sites": {"Al": {"Vzz_1e21_V_per_m2": -0.43, "asymmetry": 0.06, "Vzz_axis": "along c", "isotope": "27Al", "quadrupole_coupling_size_MHz": 1.54, "highest_NQR_line_MHz": 0.462}, "Cr": {"Vzz_1e21_V_per_m2": 3.26, "asymmetry": 0.49, "isotope": "53Cr", "quadrupole_coupling_size_MHz": 11.8, "highest_NQR_line_MHz": 6.15}, "O1": {"Vzz_1e21_V_per_m2": 2.74, "asymmetry": 0.47, "isotope": "17O", "quadrupole_coupling_size_MHz": 1.69, "highest_NQR_line_MHz": 0.488}, "O2": {"Vzz_1e21_V_per_m2": -2.45, "asymmetry": 0.06, "isotope": "17O", "quadrupole_coupling_size_MHz": 1.51, "highest_NQR_line_MHz": 0.454}}}, "structure": {"cell": {"a": 6.098, "b": 6.255, "c": 2.857}, "sites": [["Al", "2a", 0, 0, 0], ["Cr", "2c", 0.5, 0, 0.5], ["O", "4h", 0.2024, 0, 0.5], ["O", "4i", 0, 0.3034, 0]], "relaxed_in": "r²SCAN+U (U = 1 eV on Cr)", "starting_structure": "a calculated one from the Alexandria database"}, "ground_state": {"method": "r²SCAN+U", "program": "dft", "energy_above_hull_meV_per_atom": 105, "magnetic_order": "ferromagnetic"}, "notes_on_the_results": {"notes": ["By Löwdin's projections, Al's p orbital along the axis of Vzz holds 0.42 electrons, and the two across it 0.42 each on average. These counts move charge from anions to cations, so they compare only between sites with like neighbours, and to about 0.03 electron. In our tests an imbalance of under 0.2 electron followed the gradient poorly.", "At Cr, O1 and O2, a coarser mesh of k-points may change the gradient by up to a quarter, or by 0.04 × 10²¹ V/m² where it is small.", "The remaining notes are on the crystal's structure and ground state.", "The electrons with a U may settle in several states, and this is the lowest that a search found in this cell.", "The crystal comes out as a metal with its U, which suits insulators: a U favours moments, and an order of charges or orbitals that would open a gap can be missed."]}, "run_times": {"this_property": ["r²SCAN+U single point with electric field gradients, 2 runs (6 atoms, spin-polarised): 23 s (3,388 k-points) and 35 s (7,600 k-points) on 16 vCPUs (AMD EPYC).", "r²SCAN+U single point (6 atoms, 1,584 k-points, spin-polarised): 41 s on 4 vCPUs (AMD EPYC).", "Together these used 18 vCPU-minutes."]}}